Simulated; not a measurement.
{"formula": "TlBi(SO4)2", "space_group": "R-3", "property": "effective masses", "method": {"name": "r²SCAN without spin–orbit coupling or phonons, as the bare bands' conductivity masses, averaged over each edge's carriers at 300 K", "program": "The DFT code and BoltzTraP2 26.3.1", "known_error": "Without spin–orbit coupling, masses in compounds of Tl, Pb, Bi, Po or At can be far off, and in our tests on two lead chalcogenides were about four times the measured ones or more."}, "notes": ["A carrier's mass is the harmonic mean over directions.", "The distance to the next band is the least at one k-point, among the states within 0.1 eV of the edge.", "Spin–orbit coupling on its heavy atoms can change the masses markedly.", "Coordinates of k are in the reciprocal axes of the conventional cell.", "The remaining notes are on the crystal's structure and ground state.", "With spin–orbit coupling a gap in r²SCAN is usually too narrow, so it needn't be nearer the real one than the gap without."], "caution": "Some of these results are doubtful; see the notes after them.", "structure": {"cell": {"a": 5.114, "c": 24.603}, "sites": [["Tl", "3a", 0, 0, 0], ["Bi", "3b", 0, 0, 0.5], ["S", "6c", 0, 0, 0.2451], ["O", "6c", 0, 0, 0.304], ["O", "18f", -0.0066, 0.2705, 0.2237]], "relaxed_in": "r²SCAN", "starting_structure": "a calculated one from the Alexandria database"}, "values": {"electron_mass_mₑ": 1.2, "electron_masses_by_direction_mₑ": {"in the ab plane": 1.4, "along c": 0.94}, "electron_density_of_states_mass_mₑ": 2.9, "effective_density_of_conduction_states_at_300_K_per_cm3": 1.3e+20, "conduction_bottom_at": "zone-boundary point k = (0, 0.5, 1)", "distance_to_the_next_conduction_band_eV": 0.31, "hole_mass_mₑ": 1.7, "hole_masses_by_direction_mₑ": {"in the ab plane": 1.9, "along c": 1.3}, "hole_density_of_states_mass_mₑ": 2.7, "effective_density_of_valence_states_at_300_K_per_cm3": 1.1e+20, "valence_top_at": "Γ", "distance_to_the_next_valence_band_eV": 0.44}, "ground_state": {"method": "r²SCAN", "program": "dft", "energy_above_hull_meV_per_atom": 20, "magnetic_order": "none"}, "notes_on_the_results": {"notes": ["With spin–orbit coupling the conduction bottom is at Γ, so the electrons' masses may differ from these.", "The remaining notes are on the crystal's structure and ground state.", "The crystal lies 20 meV per atom above another structure of this formula, in space group C2/c.", "Without spin–orbit coupling, a wide gap in r²SCAN of an oxide of Bi is typically within about 10% of the measured edge of absorption."]}, "run_times": {"this_property": ["r²SCAN single point with band energies (12 atoms, 49 k-points, bands at 46 k-points): 18 s on 4 vCPUs (Intel Xeon).", "r²SCAN single point with band energies, 4 runs (12 atoms, 49 k-points): from 6 s (bands at 320 k-points) to 12 s (bands at 264 k-points) on 16 vCPUs, summing to 32 s.", "BoltzTraP2, band interpolation and Boltzmann transport (12 atoms, 5 bands, 566 irreducible k-points): 6 s on 4 vCPUs (Intel Xeon).", "Together these used 10 vCPU-minutes."]}}